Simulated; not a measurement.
{"formula": "Ir0.75Rh0.25Si", "space_group": "Pnma", "property": "random alloy", "of": {"alloy": "Ir1-xRhxSi", "x": 0.25}, "method": {"name": "r²SCAN on a special quasirandom cell of 64 atoms, at 0 K and without the entropy of mixing", "program": "The DFT code, and icet 4.0 for the arrangement", "known_error": "We have no test on such alloys, and in our tests on eight alloys of two metals, the mixing energy missed the measured or fitted one by 17 meV per atom on average, and by 48 in Cu–Au."}, "notes": ["Neither end member was found to have moments, and the cell was calculated without spin.", "The formation energy is relative to fcc Ir, fcc Rh and diamond Si."], "structure": {"cell": {"a": 5.55, "b": 3.204, "c": 6.297}, "sites": [[{"Ir": 0.75, "Rh": 0.25}, "4c", 0.002, 0.25, 0.2045], ["Si", "4c", 0.1824, 0.25, 0.5614]], "relaxed_in": "r²SCAN", "starting_structure": "one between the relaxed IrSi and RhSi, both begun in the structure of IrSi, which is a measured one from the Crystallography Open Database"}, "values": {"mixing_energy_meV_per_atom": -6.0, "interaction_parameter_eV_per_shared_site": -0.064, "formation_energy_eV_per_atom": -0.766, "density_g_per_cm3": 11.75, "volume_Å3_per_atom": 13.99, "volume_above_vegards_law_percent": -0.1}, "ground_state": {"method": "r²SCAN", "program": "dft", "energy_above_hull_meV_per_atom": 0}, "notes_on_the_results": {"notes": ["Among measured and predicted phases the hull is of RhIr7Si8 (Pm) and RhSi (Pnma), and lies 4 meV per atom below the end members in this structure, from which the mixing energy is taken. The alloy lies below that hull.", "The mixing energy takes the end members on the cell's own k-points, and would be −6.3 meV per atom with them on their usual meshes. In our tests on small cells of metals, the k-points left errors of up to 4 meV per atom in the mixing energy.", "The structure is the supercell's average, in IrSi's symmetry, and the atoms lie up to 0.08 Å from its sites. A learned potential took the relaxation's first steps, and DFT finished it.", "Another structure of this formula, one built by analogy with a form of RhIr₃Ge₄, in space group Pm, lies 1 meV per atom below the crystal, which counts as a tie, and has nearly the same volume."]}, "run_times": {"this_property": ["r²SCAN single point, 12 runs (8 atoms): from 6 s (320 k-points, spin-polarised, light settings) to 20 s (1,000 k-points) on 4 vCPUs, summing to 2.6 min.", "r²SCAN single point (64 atoms, 5×5×5 k-mesh): 4.3 min on 16 vCPUs (AMD EPYC).", "r²SCAN relaxation (8 atoms, 320 k-points, 9 steps): 10 s on 4 vCPUs (AMD EPYC 9R45).", "r²SCAN relaxation, 2 runs: 9 s (8 atoms, 360 k-points, 6 steps) and 3.8 min (64 atoms, 4×4×4 k-mesh, 4 steps) on 16 vCPUs (AMD EPYC).", "r²SCAN single point with band energies, 3 runs (8 atoms): from 12 s (396 k-points, bands at 35 k-points) to 20 s (400 k-points, bands at 325 k-points) on 4 vCPUs, summing to 49 s.", "r²SCAN single point with band energies, 2 runs (8 atoms, 396 k-points): 8 s (bands at 345 k-points) and 13 s (bands at 1,081 k-points) on 16 vCPUs (AMD EPYC).", "r²SCAN single point with density of states (8 atoms, 250 k-points, 2,000-point k-mesh for the density of states): 13 s on 4 vCPUs (Intel Xeon 6975P-C).", "r²SCAN+SOC single point with density of states (8 atoms, 250 k-points, 2,000-point k-mesh for the density of states): 46 s on 4 vCPUs (AMD EPYC 9R45).", "The learned potential PET-MAD, first guess at the structure, which DFT may not use (8 atoms): 10 s on 4 vCPUs (Intel Xeon).", "The learned potential PET-MAD, relaxations of the shaken end members, with the choice of their supercell, 2 runs: 34 s (64 atoms) and 46 s (120 atoms) on 4 vCPUs (Intel Xeon).", "HSE06 single point with band energies, 2 runs (8 atoms, bands at 11 k-points): 2.0 min (160 k-points) and 2.3 min (180 k-points) on 16 vCPUs (AMD EPYC).", "icet and the learned potential PET-MAD, search for a special quasirandom structure, and its relaxation to start DFT from (64 atoms): 45 s on 4 vCPUs (Intel Xeon).", "r²SCAN relaxation, unconverged (64 atoms, 4×4×4 k-mesh, 6 steps): 5.7 min on 16 vCPUs (AMD EPYC).", "Together these used 5.4 vCPU-hours.", "Of these, the runs added for a random alloy's supercell (methods run: r²SCAN, a learned potential, HSE06) used 5.4 vCPU-hours.", "A calculation may also rest on runs that weren't added for it.", "Its runs, timed or not, include those on its pure end members."]}}